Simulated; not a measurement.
{"formula": "Ti2MoC2", "space_group": "C2/m", "property": "Bader charges", "method": {"name": "r²SCAN, with Bader's analysis of the density", "program": "our DFT code", "known_error": "In our tests on over 100 crystals, our DFT code's and VASP's mean charges of an element differed by 0.01 e in the median, and by about 0.3 e at most, in perchlorates, where our DFT code's match a calculation with all the electrons."}, "notes": ["Sites are numbered by element in the order of the structure's list, and are given only where an element's atoms differ by 0.05 e or more.", "A Bader charge is not an oxidation state: in a salt it's usually smaller, and in an alloy it also counts how the atoms share the space.", "Our own script averages the atoms' charges, and gives any maximum of the density on a bond between two like atoms of a non-metal or metalloid to those atoms.", "Electrons between the atoms, as in an electride, count as an atom's unless the density has a maximum there."], "values": {"mean_charges_e": {"Ti": 1.6, "Mo": 0.47, "C": -1.84}, "charges_of_unlike_sites_e": {"Ti1": 1.55, "Ti2": 1.66, "C1": -1.88, "C2": -1.8}, "mean_basin_volumes_Å3": {"Ti": 9.0, "Mo": 17.7, "C": 11.7}}, "structure": {"cell": {"a": 9.547, "b": 4.356, "c": 6.036, "beta": 109.54}, "sites": [["Ti", "4i", 0.0064, 0, 0.2423], ["Ti", "4i", 0.3356, 0, 0.9222], ["Mo", "4i", 0.3424, 0, 0.4125], ["C", "4i", 0.1661, 0, 0.0844], ["C", "4i", 0.4996, 0, 0.2508]], "relaxed_in": "r²SCAN", "starting_structure": "a calculated one from the Alexandria database"}, "ground_state": {"method": "r²SCAN", "program": "our DFT code", "energy_above_hull_meV_per_atom": 126, "magnetic_order": "none"}, "run_times": {"this_property": ["Our DFT code, r²SCAN single point with Bader charges (10 atoms, 864 k-points): 13 s on 16 vCPUs (AMD EPYC)."]}}